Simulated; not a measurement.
{"step": "Ge–H → bare Ge + H in a nearby bond", "site": "a dangling bond on Ge, backed by two Ge and one O", "place": "0.4 Å into the Ge from interface 2, the lower (001) face of Ge under HfO₂", "stack": "HfO₂ on Ge(001)", "series": ["H that leaves one passivated site, to end in a nearby bond (at H105, a dangling bond on Ge, backed by two Ge and one O) in a stack of HfO₂ on Ge(001), by the charge", "the step X–H → bare X + H in a nearby bond (X is the site's own atom), at the dangling bonds in a stack of HfO₂ on Ge(001)"], "model": "The clean cell has 215 atoms and is 11.4 × 11.4 Å in the plane. It repeats 15 Å of Ge and 13 Å of amorphous HfO₂, with no vacuum. The cell is a periodic stack of 15 Å of Ge(001), at its own r²SCAN lattice in the plane, and 13 Å of amorphous HfO₂, of about 10.0 g/cm³. The channel's two faces have 24 Ge–O and 4 Ge–H bonds, and 2 Ge–Ge between their own atoms. The film has just enough oxygen to close every shell. The learned potentials NEP89 and PET-MAD melted the film and cooled it over about 160 ps, with restraints that kept the faces' chosen bonds, the layers and a small dipole, and kept it from crystallising. It was chosen from several such quenches for a clean gap and a weak field in the channel, in r²SCAN. r²SCAN made and undid 12 defects in it, to let it settle, and relaxed its atoms and its period. A real interface has many local structures, and this is only one model.", "method": "Plane-wave PAW DFT in our DFT code, with waves that fade out about a cutoff of 510 eV and end at 561, the one k-point (¼, ¼, ¼) and 0.01 eV of Gaussian smearing. A model of springs sketched routes for this step, with its possible partners and the sides from which they meet. PET-MAD and another learned potential followed those, and proposed 2 routes. The meta-GGA r²SCAN took a single point at each one's top, and relaxed the ends of each, with all atoms free in a fixed lattice. It ran a climbing-image nudged elastic band of five inner images on 1 of them. The screened hybrid HSE06 then relaxed that route's ends and band again. The values in the double range-separated hybrid HISS are single points on HSE06's structures. The values in the GGA RPBE are single points on r²SCAN's structures. The periodic images of each stage's fitted dipole are removed by this study's own model of layered dielectrics. Every functional's start, top and end were solved with a search for lower electronic states. This is one step at one site of one model, and another mechanism can be lower. The energies have no vibrations, tunnelling or temperature.", "known_errors": "Against 10 measured activation energies of H₂'s reaction with dangling bonds and of the H's loss, with zero-point terms, HSE06 was 0.35 eV off on average (16% of their size). That missed our marks, but beat predicting no change between like cases. The others' mean misses were: HISS 0.36 eV (17%), r²SCAN 0.39 eV (18%). At the Si and Ge of a channel, its barriers counted from H₂ in the gas were on average 0.33 eV too low (21%), and its energies to free an H atom 0.48 eV too high (18%). Some of the measured barriers count from H₂ dissolved in the oxide, which could move that first error by 0.1 eV (6%) either way. Those are all in Si, SiGe, SiC or SiO₂, and no other material's, passivant's or step's energy was checked. In 162 cases drawn at random, a wider search from another seed found a top over 0.1 eV lower in r²SCAN for 11, by up to 1.05 eV (65% of its barrier). In 124 cases, VASP's r²SCAN barrier on the same structures differed by 0.01 eV on average (0.9%).", "notes": ["In HSE06 the path passes a well of at least 0.65 eV, so it is more than one step, and only one of its tops was climbed."], "conventions": "The reaction energy is the end's less the start's. Each is this route's own local minimum, with the reactants or the products side by side, and their lowest form can lie well under it. Atoms keep their numbers in the clean stack, but for added ones and the site's own H, which follow those, and z runs across the layers. Each near atom is given in one periodic image, so a bond may cross the cell's edge. An IAO charge is an atom's charge in our DFT code's intrinsic atomic orbitals.", "bonds_in_HSE06": {"broken": ["Ge2–Ge11", "Ge3–H216"], "formed": ["Ge2–H216", "Ge11–H216"]}, "barrier_eV": {"HSE06": 1.62, "HISS": 1.95, "r²SCAN": 1.68, "RPBE": 1.32}, "reverse_barrier_eV": {"HSE06": 0.41, "HISS": 0.54, "r²SCAN": 0.52, "RPBE": 0.39}, "reaction_energy_eV": {"HSE06": 1.22, "HISS": 1.42, "r²SCAN": 1.16, "RPBE": 0.92}, "agreement_of_the_functionals": {"spread_of_the_barrier": "0.63 eV, or 39% of HSE06's barrier", "all_give_the_reaction_energy_one_sign": true}, "paths": {"HSE06": {"distance_along_it_angstrom": [0.0, 1.17, 2.45, 3.61, 4.86, 6.03, 7.06], "uncorrected_energy_eV": [0.0, 0.54, 1.33, 0.68, 1.68, 1.38, 1.22], "lengths_angstrom": {"Ge2–Ge11": [2.44, 2.46, 2.46, 2.42, 2.83, 3.3, 3.27], "Ge2–H216": [4.02, 3.52, 3.04, 3.09, 1.99, 1.64, 1.66], "Ge3–H216": [1.52, 1.52, 1.67, 2.13, 2.61, 3.49, 3.48], "Ge11–H216": [3.32, 2.97, 1.95, 1.56, 1.58, 1.7, 1.68]}}, "r²SCAN": {"distance_along_it_angstrom": [0.0, 1.29, 2.82, 3.85, 4.98, 5.82, 6.65], "uncorrected_energy_eV": [0.0, 0.71, 0.97, 0.82, 1.68, 1.29, 1.16], "lengths_angstrom": {"Ge2–Ge11": [2.45, 2.47, 2.44, 2.43, 2.78, 3.23, 3.28], "Ge2–H216": [4.02, 3.47, 3.04, 2.98, 2.0, 1.67, 1.66], "Ge3–H216": [1.52, 1.52, 1.86, 1.91, 2.28, 2.92, 3.43], "Ge11–H216": [3.32, 2.9, 1.7, 1.59, 1.59, 1.65, 1.68]}}}, "hydrogen's_vibrations_in_r²SCAN": {"moving_atoms_with_all_others_held": ["H216"], "harmonic_modes_per_cm": {"start": [538, 702, 2135], "top": ["333i", 570, 1746], "end": [535, 680, 1837]}, "zero_point_energy_to_add_eV": {"barrier": {"H": -0.066, "D": -0.046}, "reverse_barrier": {"H": -0.046, "D": -0.032}, "reaction_energy": {"H": -0.02, "D": -0.014}}}, "rates": {"about": "Estimates as (kT/h) exp(−barrier/kT), with any zero-point term above, and with no entropy or tunnelling. They are for atoms that already lie as at that end, so the supply of a reactant isn't in them. A barrier under 0.15 eV has none, nor has a path with no top between its ends, or an end that is held or that lies over a dip. The isotope ratio is from the harmonic partition functions of the modes above. An error of 0.1 eV is a factor of 18 at 125 °C, and of 6 at 400 °C.", "forward at 125 °C": {"log10_per_second": {"HSE06": -6.8, "HISS": -10.9, "r²SCAN": -7.5, "RPBE": -3.0}, "spread_in_decades": 7.9, "rate_over_that_with_D_for_every_moving_H": 1.9}, "forward at 400 °C": {"log10_per_second": {"HSE06": 1.5, "HISS": -1.0, "r²SCAN": 1.1, "RPBE": 3.8}, "spread_in_decades": 4.8, "rate_over_that_with_D_for_every_moving_H": 1.6}, "reverse at 125 °C": {"log10_per_second": {"HSE06": 8.3, "HISS": 6.7, "r²SCAN": 6.9, "RPBE": 8.6}, "spread_in_decades": 1.9, "rate_over_that_with_D_for_every_moving_H": 1.6}, "reverse at 400 °C": {"log10_per_second": {"HSE06": 10.4, "HISS": 9.4, "r²SCAN": 9.6, "RPBE": 10.6}, "spread_in_decades": 1.2, "rate_over_that_with_D_for_every_moving_H": 1.5}}, "electrons_in_HSE06": {"gap of Ge, eV": 0.67, "start": {"iao_charges": {"H216": 0.01, "Ge3": 0.54, "Ge2": 0.94, "Ge11": -0.12}}, "top": {"iao_charges": {"H216": 0.01, "Ge3": 0.66, "Ge2": 0.94, "Ge11": -0.06}, "localised orbitals over the valence edge of Ge": [{"eV": -0.69, "spin": "both", "filling": 1.0, "largest_shares": {"Ge3": 0.11, "Ge11": 0.1, "Ge16": 0.08, "Ge19": 0.03}}]}, "end": {"iao_charges": {"H216": -0.13, "Ge3": 0.46, "Ge2": 1.1, "Ge11": 0.07}}}, "ends_in_HSE06": {"start": [{"atom": "H216", "bonds_angstrom": {"Ge3": 1.52}}, {"atom": "Ge3", "bonds_angstrom": {"H216": 1.52, "O100": 1.879, "Ge11": 2.463, "Ge16": 2.499}, "bond_angles_degrees": [98.7, 105.6, 108.8, 110.6, 113.5, 118.7]}, {"atom": "Ge2", "bonds_angstrom": {"O104": 1.72, "O102": 1.816, "Ge10": 2.43, "Ge11": 2.445}, "bond_angles_degrees": [102.5, 105.4, 109.6, 112.2, 112.7, 114.4]}, {"atom": "Ge11", "bonds_angstrom": {"Ge17": 2.431, "Ge2": 2.445, "Ge3": 2.463, "Ge20": 2.468}, "bond_angles_degrees": [107.1, 107.2, 108.2, 108.5, 108.7, 116.8]}], "end": [{"atom": "H216", "bonds_angstrom": {"Ge2": 1.661, "Ge11": 1.681}, "bond_angles_degrees": [155.6]}, {"atom": "Ge3", "bonds_angstrom": {"O100": 1.994, "Ge11": 2.608, "Ge16": 2.647}, "bond_angles_degrees": [81.4, 95.8, 104.3]}, {"atom": "Ge2", "bonds_angstrom": {"H216": 1.661, "O104": 1.694, "O102": 1.782, "Ge10": 2.401}, "bond_angles_degrees": [99.5, 100.0, 101.0, 111.1, 116.3, 123.4]}, {"atom": "Ge11", "bonds_angstrom": {"H216": 1.681, "Ge17": 2.465, "Ge20": 2.472, "Ge3": 2.608}, "bond_angles_degrees": [84.4, 95.1, 106.3, 106.6, 121.2, 128.7]}]}, "near_atoms_in_HSE06_angstrom": {"start": {"H216": [-0.9, -1.46, -1.42], "Ge11": [0.02, -0.01, 1.42], "Ge2": [1.42, 1.48, 0.08], "O104": [2.19, 0.46, -1.08], "Ge3": [-1.57, -1.1, -0.11], "O102": [0.37, 2.74, -0.71], "O100": [-2.69, 0.28, -0.73], "Ge17": [-1.27, 1.35, 2.97], "O168": [0.99, -1.96, -2.63], "Ge20": [1.49, -1.5, 2.73], "Hf182": [2.48, -0.61, -2.76], "O213": [-0.89, 1.73, -3.19], "Ge1": [-0.87, 3.9, -0.03], "Ge16": [-2.8, -2.88, 1.14], "Ge14": [-2.53, 2.84, 1.52], "Hf185": [-2.82, 1.15, -2.73], "O161": [1.24, 0.38, -4.02], "Ge6": [-3.89, 1.43, 0.13], "Ge10": [2.94, 2.81, 1.42], "O209": [-1.56, -3.74, -2.17], "O114": [-2.21, -0.42, -3.89], "Hf149": [0.25, -3.75, -2.88], "O106": [1.38, -4.53, -1.39], "Ge32": [-2.76, -0.12, 4.23], "Ge27": [0.08, -2.94, 4.14], "O206": [1.9, 3.27, -3.41], "Ge5": [3.84, 4.68, 0.15]}, "top, those over 0.1 Å from the start": {"H216": [0.0, 0.0, 0.0], "Ge11": [-0.26, -0.46, 1.49], "Ge2": [1.39, 1.41, 0.15], "Ge3": [-1.6, -1.74, -1.12], "O100": [-2.86, 0.43, -0.9], "Ge17": [-1.27, 1.31, 2.87], "Ge16": [-2.66, -2.86, 1.06], "Ge6": [-3.95, 1.51, 0.01], "O209": [-1.55, -3.42, -2.09], "O106": [1.28, -4.49, -1.3]}, "end, those over 0.1 Å from the start": {"H216": [0.7, 0.87, 0.97], "Ge11": [-0.27, -0.41, 1.46], "Ge2": [1.66, 1.73, -0.08], "Ge3": [-1.51, -1.25, -0.68], "O102": [0.42, 2.81, -0.78], "O100": [-2.72, 0.32, -0.83], "Ge16": [-2.69, -2.81, 1.1], "Ge10": [3.05, 2.9, 1.48]}}, "run_times": ["r²SCAN relaxation in our DFT code (215 atoms): 202 s on 16 vCPUs (AMD EPYC).", "r²SCAN single point with a search for lower states in our DFT code, 4 runs (215 atoms): 225 to 694 s each on 32 vCPUs (AMD EPYC, Intel Xeon).", "sketches of the reaction's routes from a model of springs: 5 s on 2 vCPUs (AMD EPYC).", "searches for saddles and their ends with a learned potential, and not DFT (215 atoms): 17 s on one shared H100.", "r²SCAN single point in our DFT code, 2 runs (215 atoms): 73 to 148 s each on 16 vCPUs (AMD EPYC 9R45, Intel Xeon).", "r²SCAN relaxation of a reaction's end in our DFT code, 4 runs (215 atoms): 207 to 277 s each on 16 vCPUs (AMD EPYC, AMD EPYC 9755, Intel Xeon).", "search of the reaction's routes with the learned potential PET-MAD (215 atoms): 224 s on 16 vCPUs (Intel Xeon).", "r²SCAN elastic band in our DFT code (215 atoms): 1,613 s on 32 vCPUs (Intel Xeon).", "HSE06 relaxation in our DFT code (215 atoms): 27 s on one H200.", "HSE06 single point with a search for lower states in our DFT code (215 atoms): 64 s on one H200.", "HSE06 relaxation of a reaction's end in our DFT code, 2 runs (215 atoms): 426 to 751 s each on 32 vCPUs (AMD EPYC, Intel Xeon).", "HSE06 elastic band in our DFT code (215 atoms): 173 s on one H100.", "HSE06 single point with a search for lower states in our DFT code, 3 runs (215 atoms): 66 to 69 s each on one H100.", "HISS single point with a search for lower states in our DFT code, 3 runs (215 atoms): 89 to 124 s each on one H100.", "HISS single point with a search for lower states in our DFT code (215 atoms): 97 s on one H200.", "RPBE single point with a search for lower states in our DFT code, 4 runs (215 atoms): 129 to 330 s each on 32 vCPUs (AMD EPYC, Intel Xeon).", "r²SCAN displacements of hydrogen in our DFT code, 3 runs (215 atoms): 432 to 1,037 s each on 16 vCPUs (AMD EPYC, Intel Xeon)."]}